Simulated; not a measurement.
{"formula": "Ba3Co2RuO9", "space_group": "Cm", "property": "orbital make-up of the electronic states", "method": {"name": "r²SCAN+U (U = 2.3 eV on Co), with Löwdin's projections of the states", "program": "our DFT code", "known_error": "In our tests on eleven compounds of Cr to Ni, VASP's U, which acts on other orbitals than our DFT code's, gave the d states 1 to 9 points more of the valence edge, in one made the lowest empty state another band's, and moved the d states' centre up by up to 0.4 eV and the anion's p down by up to 0.6 in the five where those were compared, while another choice of orbitals often changes a share by 10 to 60% of itself."}, "notes": ["Our DFT code projects the states on free atoms' orbitals, made orthogonal by Löwdin's method, and our own script averages over energy, so counts and shares are approximate.", "A shell's centre is the mean energy of the middle 80% of its filled states, over all its element's atoms, and its marks are the means around their 10% and 90% points. Its count includes its share of the bonds, so a formally empty shell has one too.", "What a shell has below the lowest energy that is counted, as in the 2s bands of N, O and F, is left out, so its count can be short.", "Energies are from the valence-band top, and states are counted down to −12 eV, or −17 for Ba 5p. A shell may have gaps between its marks, so its centre is a mean and needn't be a level. Weight in a distant band can pull a mark far out, and the centre too.", "The U lowers the filled states of the shell that it acts on and raises the empty ones, so these figures depend on its size.", "The shares of the highest filled and the lowest empty state are means over any states that are degenerate with them. Those within 0.3 eV can differ, since a flatter band nearby can outweigh that state.", "The rest of the states lies in shells that aren't named, such as most elements' outer s, or in no orbital, as between the atoms. Most metals' empty p shells aren't projected on, so their neighbours' counts and shares take in part of that weight.", "The empty d shell of Ba is projected on for the shares, and not for the counts.", "The d shell of Ba is wide enough to take in part of the neighbours' states, so its weight in the filled states can be too high.", "These states are calculated without spin–orbit coupling, which would split Ba 5p.", "The remaining notes are on the crystal's structure and ground state.", "r²SCAN+U can choose the wrong magnetic order, or give one to a crystal that really has none.", "With a U, an order of the d orbitals can distort a crystal far more than it really does."], "caution": "The crystal's structure or ground state is in some doubt; see the notes after the results.", "values": {"filled_shells": {"Ba 5p": {"electrons_per_atom": 5.9, "centre_eV": -11.05, "lower_mark_eV": -11.4, "upper_mark_eV": -9.8}, "Co 3d": {"electrons_per_atom": 7.0, "centre_eV": -3.17, "lower_mark_eV": -5.6, "upper_mark_eV": -0.8}, "Ru 4d": {"electrons_per_atom": 5.6, "centre_eV": -4.14, "lower_mark_eV": -6.2, "upper_mark_eV": -0.1}, "O 2p": {"electrons_per_atom": 5.1, "centre_eV": -2.81, "lower_mark_eV": -5.6, "upper_mark_eV": -0.8}}, "shares_within_0.3_eV_of_the_valence_band_top_percent": {"O 2p": 52, "Ru 4d": 33, "Co 3d": 10, "Ba 5d": 3, "the rest": 3}, "shares_within_0.3_eV_of_the_conduction_band_bottom_percent": {"Co 3d": 41, "O 2p": 29, "Ru 4d": 25, "Ba 5d": 3, "the rest": 2}, "shares_of_the_highest_filled_state_percent": {"O 2p": 53, "Ru 4d": 27, "Co 3d": 14, "Ba 5d": 2, "the rest": 3}, "shares_of_the_lowest_empty_state_percent": {"Co 3d": 75, "O 2p": 18, "Ru 4d": 4, "Ba 5d": 2, "the rest": 1}}, "structure": {"cell": {"a": 9.864, "b": 5.681, "c": 7.787, "beta": 114.71}, "sites": [["Ba", "2a", 0, 0, 0], ["Ba", "2a", 0.2104, 0, 0.6295], ["Ba", "2a", 0.4349, 0, 0.2996], ["Co", "2a", 0.7212, 0, 0.1603], ["Co", "2a", 0.8366, 0, 0.5038], ["Ru", "2a", 0.5985, 0, 0.7969], ["O", "2a", 0.5134, 0, 0.9864], ["O", "2a", 0.7202, 0, 0.6573], ["O", "2a", 0.9253, 0, 0.3304], ["O", "4b", 0.2055, 0.2819, 0.3276], ["O", "4b", 0.2375, 0.279, 0.9891], ["O", "4b", 0.4702, 0.2518, 0.6581]], "relaxed_in": "r²SCAN+U (U = 2.3 eV on Co)", "starting_structure": "a guess, made by putting other elements into another crystal's structure, and relaxing or resizing it with learned potentials"}, "ground_state": {"method": "r²SCAN+U", "program": "our DFT code", "energy_above_hull_meV_per_atom": 10, "magnetic_order": "antiferromagnetic"}, "notes_on_the_results": {"notes": ["The highest energy at which Ba 5p holds most of the states is −10.61 eV, and the next band begins 4.20 eV above that.", "The remaining notes are on the crystal's structure and ground state.", "The crystal's structure is within 0.1 Å of space group R3m.", "The crystal's relaxation began in space group R3m with 15 atoms in the primitive cell, and didn't keep that symmetry.", "Against the structure on which the magnetic orders were first compared, the lowest one's relaxation shifts atoms by up to 0.06 Å.", "The electrons with a U may settle in several states, and this is the lowest that a search found in this cell.", "The crystal has moments on Ru, which has no U, and in our tests on such compounds the gap in r²SCAN+U was typically a third of HSE06's.", "The ground state leaves out spin–orbit coupling, which is strong on Ru, and can change or remove the moments, and with them the order and any gap."]}, "run_times": {"this_property": ["Our DFT code, r²SCAN+U single point with density of states, 2 runs (30 atoms, 60 k-points, 528-point k-mesh for the density of states, spin-polarised): 10 to 14 min each on 16 vCPUs (AMD EPYC).", "Of these, the runs added for the analysis of the shells (methods run: r²SCAN+U) used 3.7 vCPU-hours.", "Of these, the runs added for the analysis of the band edges (methods run: r²SCAN+U) used 2.7 vCPU-hours.", "A calculation may also rest on runs that weren't added for it."]}}